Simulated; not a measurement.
{"formula": "SrAgGa3", "space_group": "Cmcm", "property": "relaxed structure and formation energy", "method": {"name": "r²SCAN", "program": "dft", "known_error": "On alloys and other crystals with few anions or none in our tests, it missed measured formation enthalpies by 0.05 eV per atom and volumes by 1.5% on average. Its competing phases and elements may have used any of our builds. Put on one zero, their energies agreed within 0.13 meV per atom in nine of ten, but about one magnetic run in fifty ended in another state."}, "notes": ["A learned potential took the relaxation's first steps, and DFT finished it. No distortion of lower symmetry was looked for, except any that an order of spins or orbitals brings, so the crystal may be unstable against one.", "The hull is built from a list of measured and predicted phases of these elements, in the same method. Most of those were relaxed by a learned potential and then loosely by DFT, which in a few left the potential's cell as it was.", "In our tests the cohesive energies of 22 transition metals missed by 0.4 eV per atom on average, and a compound carries its elements' errors in proportion.", "The states at the Fermi level are averaged over about 0.1 eV.", "A label such as Ga1 counts that element's sites, in the structure's order.", "The formation energy is relative to fcc Sr (ferromagnetic in r²SCAN, unlike the real metal; the moments lower that metal by about 8 meV per Sr atom), fcc Ag and α-Ga."], "caution": "Some of these results are doubtful; see the notes after them.", "values": {"formation_energy_eV_per_atom": -0.424, "energy_above_hull_meV_per_atom": 0, "cohesive_energy_eV_per_atom": 3.06, "band_gap_eV": 0.0, "states_at_fermi_level_per_eV_per_atom": 0.32, "unenhanced_sommerfeld_coefficient_mJ_per_K2_per_mol_of_atoms": 0.76, "density_g_per_cm3": 6.31, "volume_Å3_per_atom": 21.29, "magnetic_order": "none", "dimensions_of_bonding": 3, "is_polar": false, "nearest_neighbours_Å": {"Ag–Ga": 2.61, "Ga–Ga": 2.62, "Sr–Ga": 3.27}, "neighbours": {"Sr": "12 Ga at 3.27 to 3.52 Å and 5 Ag (2 at 3.32, 1 at 3.67 and 2 at 3.69 Å)", "Ag": "5 Ga (1 at 2.61 and 4 at 2.67 Å) and 5 Sr (2 at 3.32, 1 at 3.67 and 2 at 3.69 Å)", "Ga1": "1 Ag at 2.61 Å, 4 Ga at 2.62 Å and 4 Sr (2 at 3.27 and 2 at 3.39 Å)", "Ga2": "5 Ga (2 at 2.62, 1 at 2.78 and 2 at 3.02 Å), 2 Ag at 2.67 Å and 4 Sr (2 at 3.49 and 2 at 3.52 Å)"}, "shortest_distances_of_other_pairs_Å": {"Ag–Ag": 3.79}, "lowest_mixture_of_other_formulas": [{"formula": "Sr2AgGa7", "space_group": "P-4m2", "share_of_atoms": 0.667, "formation_energy_eV_per_atom": -0.452, "structure_is_by_analogy": true}, {"formula": "SrGa2", "space_group": "P6/mmm", "share_of_atoms": 0.2, "formation_energy_eV_per_atom": -0.602, "structure_is_from": "the Materials Project"}, {"formula": "Ag", "share_of_atoms": 0.133}], "energy_above_that_mixture_meV_per_atom": -2}, "structure": {"cell": {"a": 6.536, "b": 10.774, "c": 6.046}, "sites": [["Sr", "4c", 0, 0.2341, 0.25], ["Ag", "4c", 0, 0.8936, 0.25], ["Ga", "4c", 0, 0.6511, 0.25], ["Ga", "8e", 0.2876, 0, 0]], "relaxed_in": "r²SCAN", "before_relaxation": {"source": "a calculated one, made by putting other elements into a structure from the Materials Project or the Crystallography Open Database and relaxing it with the learned potential PET-OMat", "space_group": "Cmcm", "cell": {"a": 6.672, "b": 10.792, "c": 6.166}, "sites": [["Sr", "4c", 0, 0.2367, 0.25], ["Ag", "4c", 0, 0.892, 0.25], ["Ga", "4c", 0, 0.6502, 0.25], ["Ga", "8e", 0.283, 0, 0]]}}, "notes_on_the_results": {"notes": ["Another structure of this formula, one built by analogy with a form of SrCdGa₃, in space group I-4m2, lies 3 meV per atom below the crystal, which counts as a tie, and has nearly the same volume.", "The relaxed crystal is itself among the listed phases, one from OQMD.", "No moments survive from a start with parallel spins."]}, "run_times": {"relaxation_and_ground_state": ["The learned potential PET-MAD, first guess at the structure, which DFT may not use (10 atoms): 8 s on 4 vCPUs (AMD EPYC).", "r²SCAN single point, 4 runs (10 atoms): from 9 s (48 k-points, spin-polarised) to 21 s (384 k-points) on 4 vCPUs (AMD EPYC), summing to 54 s.", "r²SCAN relaxation (10 atoms, 180 k-points, 4 steps): 9 s on 16 vCPUs (AMD EPYC).", "r²SCAN single point with band energies (10 atoms, 240 k-points, bands at 179 k-points): 16 s on 16 vCPUs (AMD EPYC).", "Together these used 11 vCPU-minutes."]}}